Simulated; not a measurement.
{"material": "amorphous Mg₇₀Cu₂₄Ag₆", "nominal_atomic_percent": {"Ag": 6.0, "Cu": 24.0, "Mg": 70.0}, "how_its_cells_were_made": "The learned potential PET-MAD-S 1.6 cooled 6 melts of about 100 atoms (starting temperature 1200 to 1400 K) at 14 to 16 K/ps, with its pressure corrected to DFT's, to 45% of their starting temperature, and then to 300 K in a few ps. VASP, in r²SCAN at one k-point, without spin, then relaxed each glass's atoms and volume at 0 K. So fast a quench leaves more disorder than a real glass has, and the composition may really crystallise or unmix.", "cell": "Number 6 of 6. One cell's values scatter about the glass's.", "atoms_in_the_cell": {"Ag": 6, "Cu": 24, "Mg": 70}, "structure": {"method": "A learned potential's quench, relaxed in r²SCAN by VASP.", "cubic_cell_side_angstrom": 12.356, "positions_angstrom": {"Ag": [[10.99, 10.35, 8.56], [9.3, 8.97, 1.19], [6.28, 4.82, 2.3], [1.16, 12.28, 8.05], [7.24, 2.56, 10.26], [7.02, 8.84, 6.16]], "Cu": [[11.33, 4.78, 9.68], [3.86, 6.12, 8.51], [1.43, 6.07, 7.74], [8.02, 3.77, 5.96], [3.37, 7.76, 2.93], [5.43, 6.3, 6.62], [0.07, 2.41, 3.47], [5.27, 11.09, 11.93], [10.49, 6.86, 2.36], [5.11, 2.57, 2.7], [3.26, 11.18, 3.14], [11.43, 4.81, 3.33], [0.39, 7.35, 5.81], [2.46, 7.71, 9.69], [4.17, 6.22, 10.93], [10.72, 2.12, 9.66], [1.56, 9.49, 1.81], [5.99, 10.03, 9.74], [7.04, 0.51, 12.04], [11.97, 8.32, 0.93], [4.07, 9.59, 1.48], [10.67, 6.65, 4.75], [3.19, 2.86, 4.83], [2.24, 2.5, 0.02]], "Mg": [[0.99, 4.17, 1.62], [0.13, 1.18, 1.04], [8.6, 8.25, 3.92], [12.28, 3.09, 11.35], [10.92, 0.92, 7.35], [0.96, 4.52, 5.13], [4.85, 9.59, 4.44], [4.21, 8.83, 11.25], [0.52, 3.13, 8.22], [5.94, 11.19, 7.19], [4.24, 3.51, 9.95], [1.75, 5.16, 10.35], [5.14, 6.99, 1.09], [9.17, 6.4, 9.59], [9.09, 11.07, 6.5], [5.89, 6.87, 4.09], [10.49, 3.18, 5.24], [3.32, 10.94, 9.38], [8.68, 5.09, 3.74], [4.8, 0.76, 4.72], [8.32, 9.29, 8.73], [5.62, 3.89, 5.08], [7.25, 8.12, 11.43], [1.15, 1.43, 5.65], [4.64, 1.53, 12.24], [2.17, 7.17, 0.39], [10.41, 8.98, 11.05], [8.13, 10.74, 11.52], [2.9, 11.27, 6.12], [6.21, 7.18, 8.99], [10.45, 0.37, 4.06], [7.27, 2.75, 0.89], [9.24, 3.53, 8.24], [4.32, 8.7, 7.59], [3.78, 1.38, 7.51], [10.21, 3.0, 1.95], [3.03, 6.84, 5.63], [7.29, 1.46, 6.85], [9.41, 3.97, 11.32], [12.1, 10.91, 5.98], [5.72, 0.37, 9.73], [8.64, 11.95, 1.82], [11.19, 5.54, 7.11], [0.75, 6.88, 3.07], [11.27, 9.3, 3.48], [2.26, 1.25, 10.2], [8.76, 0.18, 9.26], [11.38, 6.04, 12.22], [6.35, 4.24, 8.05], [11.43, 10.86, 0.85], [8.36, 6.25, 1.06], [1.29, 9.09, 7.74], [5.54, 12.23, 2.02], [11.92, 12.2, 10.41], [0.79, 11.79, 3.27], [2.69, 1.66, 2.56], [3.97, 4.33, 0.5], [1.81, 9.25, 4.46], [6.67, 9.52, 1.76], [7.68, 2.04, 3.81], [3.27, 4.21, 7.0], [10.41, 8.41, 6.64], [8.18, 6.33, 6.54], [12.11, 7.3, 9.4], [1.02, 9.5, 11.11], [3.49, 5.02, 3.29], [6.54, 5.11, 11.28], [2.59, 11.62, 0.43], [9.67, 1.12, 11.92], [7.32, 11.26, 4.34]]}}, "density": {"method": "The volume that VASP's r²SCAN gave after the learned potential's quench.", "known_error": "Against 31 measured amorphous metals it was 3% high on average, and its root-mean-square error in a change was 9%.", "g_per_cm3": 3.41}, "resistivity": {"method": "Calculated by the Kubo–Greenwood formula, in r²SCAN without spin, by our plane-wave PAW DFT code, at 500 eV on a shifted 3×3×3 mesh. The formula's delta function is broadened to a half-width of 0.1 eV at 1/e of its height. The conductivity is averaged over the axes. The structure is VASP's relaxed one, with no thermal motion, so the temperature enters only by the Fermi function. Spin–orbit coupling, localisation beyond the cell, and a real sample's impurities, voids and surfaces are left out.", "known_error": "It narrowly missed our bar on 93 measured amorphous metals with under 40% of Mn, Fe and Co. It was about 10% low on average, and the root-mean-square error of the logarithm was 26% (32% among films), against 53% for one constant. By a split made afterwards, the 71 that are based on transition metals give 21% against 28%, with 83% of clearly different pairs in the right order, where our bar is 85%. All ten that measure over 300 µΩ cm came out at 0.4 to 0.7 of that. Only one of the 93 held nitrogen, and none was a boride or phosphide of an early transition metal.", "cautions": ["Some of these results are doubtful; see the notes after them."], "at_300_k_microohm_cm": 62.5, "at_other_broadenings_microohm_cm": {"0.05 eV": 74.2, "0.2 eV": 64.1, "0.4 eV": 74.1}, "notes_on_the_results": {"cautions": ["In this cell, the program found no broadening at which the conductivity is level at 300 K.", "Among the 16 checked alloys that were calculated at under 100 µΩ cm, one constant did nearly as well as this method (27% against 24%), and so good a conductor can need a larger cell."]}}, "density_of_states": {"method": "Our sums over the same levels, in r²SCAN without spin, by our plane-wave PAW DFT code, each broadened by exp(−x²/s²) with s = 0.15 eV, and counting both spins.", "known_error": "It wasn't checked against measurements. A measured Sommerfeld coefficient is larger than the bare one, by the electrons' coupling to vibrations and spins.", "at_the_fermi_level_per_ev_and_atom": 0.28}, "run_times": ["r²SCAN ground state and Kubo–Greenwood sums in our DFT code (100 atoms): 224 s on 16 vCPUs (AMD EPYC)."]}